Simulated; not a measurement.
{"title": "BCl* → B* + Cl*, bridging neighbouring atoms of two dimers in one row (Ge and Ge) on Ge(001)-2×1", "sort": "decomposition of an adsorbed fragment", "process": "epitaxy on Ge from the vapour, or its doping, pretreatment or contamination", "equation": "BCl* → B* + Cl*", "surface": "Ge(001)-2×1: rows of dimers, eight to a cell. It is clean but for the reacting site. The site is neighbouring atoms of two dimers in one row (Ge and Ge), which the group bridges. In the equation, * marks a group on the surface.", "series": [{"series": "decomposition of an adsorbed fragment, as the reaction changes (crystal: Ge; face: (001)-2×1; cover of the other sites: none; bridging neighbouring atoms of two dimers in one row (Ge and Ge))", "what_changes": "the reaction", "here": "BCl* → B* + Cl*"}, {"series": "decomposition of an adsorbed fragment, as the crystal changes (reaction: BCl* → B* + Cl*; face: (001)-2×1; cover of the other sites: none; site: neighbouring atoms of two dimers in one row, bridged)", "what_changes": "the crystal", "here": "Ge, bridging neighbouring atoms of two dimers in one row (Ge and Ge)"}, {"series": "decomposition of an adsorbed fragment, as the site changes (reaction: BCl* → B* + Cl*; crystal: Ge; face: (001)-2×1; cover of the other sites: none)", "what_changes": "the site", "here": "bridging neighbouring atoms of two dimers in one row (Ge and Ge)"}], "method": {"slab": "The slab has 7 atomic layers, and was built at the bulk's r²SCAN+rVV10 lattice constants. Its lowest two layers are held, as is the underside's ending of H. The top's reconstruction and cover were chosen, and weren't tested against others. For this record DFT relaxed all but the 64 held atoms of the slab's 146 (BGe₁₁₂H₃₂Cl), in a periodic cell of 16.00 by 16.00 Å at 90° (2.56 nm²) that is 25 Å high.", "dft": "Plane-wave PAW DFT in our DFT code, with a cutoff of 510 eV (around which the plane waves fade out), the single k-point (0.25, 0.25), Gaussian smearing of 0.02 eV and a dipole correction. Structures were converged on r²SCAN+rVV10's own forces, to 0.03 eV/Å unless a doubt says otherwise, by our optimiser, in which a learned potential only chooses the next point. Each energy is then a single point with a search for lower electronic states, magnetic ones included. The values in HSE06-D3(BJ), rev-vdW-DF2 and RPBE are such single points on r²SCAN+rVV10's structures, and not those methods' own minima or saddles. RPBE has no dispersion term, so can put a state that dispersion binds, as it does a large adsorbed molecule, far too high.", "search": "Paths were searched with the potential PET-MAD (PET-MAD-S 1.6, learned from r²SCAN without spin), with D3(BJ) added. From 2 choices of reacting atoms it relaxed 99 poses with the bonds half made, tried to climb from 5 of them to saddles, and drove the bonds from 10 other starts, and found 5 paths, repeats included. One of the lowest paths was then tried in DFT. Each saddle has a negative curvature in DFT, and was followed down on both sides. A lower path, or another reaction altogether, may exist.", "zero_point_terms": "They are harmonic, from the vibrations of 8 atoms at and around the reacting bonds, with all the others held. Each is for r²SCAN+rVV10's own states, and needn't suit a method whose value is between others.", "warnings": "The optimiser's points go through the program's interface for dynamics, which can warn of a trajectory's energy whenever the search jumps to an unrelated structure. A real change of electronic state at a given structure shows against its single point, and is then listed as a doubt."}, "known_errors": ["This sort of step missed our check against measurements. Against a barrier that we estimated from the measured lifetime of SiH₃ on Si(001) and an assumed prefactor, with zero-point terms added and the lowest of our mechanisms, r²SCAN+rVV10 was 0.34 eV too low (36% of its size). On the same structures the error was 0.34 eV (37%) in HSE06-D3(BJ), 0.53 eV (56%) in rev-vdW-DF2, 0.40 eV (43%) in RPBE.", "In 94 random steps of this kind, a second search with two to four times the tries found a path more than 0.1 eV lower, or one with no barrier, in 6, where barriers averaged 1.0 eV. Six slower ones hadn't ended, and neither search can find a mechanism that wasn't among its routes.", "On our structures, mostly of non-metals, VASP's single points repeated 133 of r²SCAN+rVV10's barriers to 0.008 eV on average (1% of their mean size), and 159 reaction energies to 0.012 eV (1%). A finer k-mesh moved such values by under 0.01 eV on average (under 1%), and by 0.17 eV at most.", "Energies are electronic ones, extrapolated to no smearing, with no zero-point, thermal or entropy terms and no spin–orbit coupling. They hold for this slab and coverage, and the slab's size wasn't varied for this case."], "doubts": ["Some of these results are doubtful; see the notes after them."], "reacting_bonds": {"site_and_mechanism": "the group's Cl moves to a surface Ge atom that is bonded to its site", "bonds_to_form": ["Cl146–Ge12"], "bonds_to_break": ["B145–Cl146"]}, "outcome": "One saddle was found on the path.", "values": [{"quantity": "barrier", "definition": "The energy of the saddle less that of the surface before the step.", "eV": {"r²SCAN+rVV10": 1.46, "HSE06-D3(BJ)": 1.58, "rev-vdW-DF2": 1.4, "RPBE": 1.38}, "agreement": "The slab's 3 methods with dispersion span 0.18 eV, or 12% of r²SCAN+rVV10's value.", "zero_point_term_to_add_eV": {"r²SCAN+rVV10": -0.03}}, {"quantity": "reverse barrier", "definition": "The energy of the saddle less that of the path's end.", "eV": {"r²SCAN+rVV10": 0.9, "HSE06-D3(BJ)": 0.89, "rev-vdW-DF2": 0.79, "RPBE": 0.89}, "agreement": "The slab's 3 methods with dispersion span 0.11 eV, or 12% of r²SCAN+rVV10's value.", "zero_point_term_to_add_eV": {"r²SCAN+rVV10": -0.02}}, {"quantity": "reaction energy", "definition": "The energy of the path's end less that of the surface before the step. It's negative where the step releases energy. The product is the minimum in which this path ends, and may not be the lowest.", "eV": {"r²SCAN+rVV10": 0.56, "HSE06-D3(BJ)": 0.69, "rev-vdW-DF2": 0.61, "RPBE": 0.49}, "agreement": "The slab's 3 methods with dispersion agree on the sign, and span 0.13 eV, or 23% of r²SCAN+rVV10's value. RPBE, without dispersion, has the same sign as r²SCAN+rVV10.", "zero_point_term_to_add_eV": {"r²SCAN+rVV10": -0.01}}], "rate_constants": {"about": "log₁₀ of rates in s⁻¹ over one saddle at one site, by harmonic transition-state theory. Each takes its method's energies, and r²SCAN+rVV10's quantum vibrations of the atoms that the zero-point terms cover, with those under 50 cm⁻¹ raised to that. The spread is that of the methods with dispersion. It isn't the whole error, since tunnelling, other paths, anharmonic motion and the other atoms' entropy are left out. None is given where a barrier is too low for the theory, or from a molecule that the method binds by under 3kT. They haven't been checked against measurements, and aren't rates of growth or etching.", "tables": [{"of": "From the surface before the step over the saddle.", "rates": [{"celsius": 300, "log10_per_second": {"r²SCAN+rVV10": -0.2, "HSE06-D3(BJ)": -1.2, "rev-vdW-DF2": 0.4, "RPBE": 0.5}, "spread_in_decades": 1.6}, {"celsius": 400, "log10_per_second": {"r²SCAN+rVV10": 1.7, "HSE06-D3(BJ)": 0.9, "rev-vdW-DF2": 2.2, "RPBE": 2.3}, "spread_in_decades": 1.3}, {"celsius": 500, "log10_per_second": {"r²SCAN+rVV10": 3.1, "HSE06-D3(BJ)": 2.4, "rev-vdW-DF2": 3.6, "RPBE": 3.7}, "spread_in_decades": 1.2}]}, {"of": "Backwards from the path's end over the saddle.", "rates": [{"celsius": 300, "log10_per_second": {"r²SCAN+rVV10": 4.4, "HSE06-D3(BJ)": 4.5, "rev-vdW-DF2": 5.4, "RPBE": 4.5}, "spread_in_decades": 1.0}, {"celsius": 400, "log10_per_second": {"r²SCAN+rVV10": 5.6, "HSE06-D3(BJ)": 5.7, "rev-vdW-DF2": 6.4, "RPBE": 5.6}, "spread_in_decades": 0.8}, {"celsius": 500, "log10_per_second": {"r²SCAN+rVV10": 6.4, "HSE06-D3(BJ)": 6.5, "rev-vdW-DF2": 7.2, "RPBE": 6.5}, "spread_in_decades": 0.8}]}]}, "notes": ["The search met a form of the surface 0.10 eV below the one that it began from, and energies count from the lower. A state that doesn't share that form may be too high by about as much.", "A separate search over sites and conformers found no product of this equation alone that lies more than 0.05 eV below this path's."], "states": {"about": "All of these are r²SCAN+rVV10's, unless a key names another method. An atom's number is its place in the cell, and a bonded neighbour is any atom within about 1.3 times the sum of the covalent radii, which at a saddle can be a mere contact. Energies count from the surface before the step, with any arriving gas far away. An imaginary wavenumber is from DFT's curvature along a direction that the optimiser's model gave, so its size is a lower limit. Bader's charges are left out where their basins were doubtful, and on a slab with covalent bonds between like atoms, where their signs can mislead. Löwdin's are on another scale, and are too positive by the electrons that their orbitals miss, as their mean shows. A slab's gap and edges are those of the whole thin slab at its k-points, surface states and underside included, so they aren't the material's own. Those points omit Γ, so they can overstate even the slab's gap, and serve only to compare states. The dipole is the whole cell's, and is positive where its positive end is on top.", "in_order": [{"state": "the surface before the step", "is": "a minimum", "energy_eV": 0.0, "lengths_Å": {"Cl146–Ge12": 5.56, "B145–Cl146": 1.78}, "bonded_neighbours_Å": {"Ge12": "Ge28 2.42, Ge24 2.43, Ge11 2.47", "B145": "Cl146 1.78, Ge15 2.07, Ge11 2.12, Ge27 2.27", "Cl146": "B145 1.78"}, "loewdin_charges_e": {"Ge12": 0.2, "B145": -0.27, "Cl146": 0.0, "mean of all atoms": 0.03}, "gap_eV": {"r²SCAN+rVV10": 0.67, "HSE06-D3(BJ)": 1.01}, "band_edges_from_the_vacuum_eV": {"r²SCAN+rVV10": {"highest_filled": -5.14, "lowest_empty": -4.47}, "HSE06-D3(BJ)": {"highest_filled": -5.23, "lowest_empty": -4.22}}, "dipole_e_Å": -0.2}, {"state": "the path's start", "is": "a minimum", "energy_eV": 0.0, "lengths_Å": {"Cl146–Ge12": 5.56, "B145–Cl146": 1.78}, "bonded_neighbours_Å": {"Ge12": "Ge28 2.42, Ge24 2.43, Ge11 2.47", "B145": "Cl146 1.78, Ge15 2.07, Ge11 2.12, Ge27 2.27", "Cl146": "B145 1.78"}, "loewdin_charges_e": {"Ge12": 0.2, "B145": -0.27, "Cl146": 0.0, "mean of all atoms": 0.03}, "gap_eV": {"r²SCAN+rVV10": 0.67, "HSE06-D3(BJ)": 1.01}, "dipole_e_Å": -0.2}, {"state": "the saddle", "is": "a saddle", "energy_eV": 1.46, "lengths_Å": {"Cl146–Ge12": 2.38, "B145–Cl146": 2.39}, "angles_deg": {"B145–Cl146–Ge12": 80}, "imaginary_wavenumber_per_cm": 241, "bonded_neighbours_Å": {"Ge12": "Cl146 2.38, Ge28 2.45, Ge11 2.50, Ge24 2.52", "B145": "Ge11 2.06, Ge15 2.10", "Cl146": "Ge12 2.38"}, "loewdin_charges_e": {"Ge12": 0.26, "B145": -0.14, "Cl146": -0.15, "mean of all atoms": 0.03}, "gap_eV": {"r²SCAN+rVV10": 0.73, "HSE06-D3(BJ)": 1.07}, "dipole_e_Å": -0.25}, {"state": "the path's end", "is": "a minimum", "energy_eV": 0.56, "lengths_Å": {"Cl146–Ge12": 2.19, "B145–Cl146": 4.46}, "bonded_neighbours_Å": {"Ge12": "Cl146 2.19, Ge28 2.45, Ge24 2.47, Ge11 2.55", "B145": "Ge15 1.98, Ge11 2.01, Ge27 2.18", "Cl146": "Ge12 2.19"}, "loewdin_charges_e": {"Ge12": 0.32, "B145": -0.26, "Cl146": -0.26, "mean of all atoms": 0.03}, "gap_eV": {"r²SCAN+rVV10": 0.74, "HSE06-D3(BJ)": 1.09}, "dipole_e_Å": -0.38}]}, "structures": {"about": "Positions in Å of the reacting groups and the atoms that hold them, with the vacuum along +z. The slab is periodic in its plane, so two bonded atoms may be printed a cell apart. The minima and saddles are r²SCAN+rVV10's.", "the path's start": "Ge11 8.80 8.20 15.47; Ge12 11.19 8.07 14.86; Ge15 8.94 11.79 15.41; Ge24 11.91 5.86 14.13; Ge27 8.13 10.00 13.76; Ge28 11.98 10.21 14.07; B145 7.96 10.07 16.02; Cl146 6.30 10.02 16.65", "the saddle": "Ge11 8.64 8.14 15.10; Ge12 11.14 8.14 15.08; Ge15 9.00 11.67 15.41; Ge24 11.87 5.89 14.22; Ge27 8.14 10.06 13.71; Ge28 11.94 10.20 14.02; B145 8.86 9.78 16.32; Cl146 10.89 8.98 17.30", "the path's end": "Ge11 8.82 8.15 15.39; Ge12 11.36 8.06 15.18; Ge15 8.82 11.88 15.37; Ge24 11.87 5.88 14.13; Ge27 8.19 10.00 13.71; Ge28 11.94 10.17 14.09; B145 8.30 10.03 15.89; Cl146 12.07 8.09 17.26"}, "notes_on_the_results": {"doubts": ["As relaxed, the surface differs from the surface as it was built and described: it has gained 1 Ge–B bond."]}, "run_times": ["relaxations with the learned potential PET-MAD and D3(BJ) (146 atoms): 69 s on 8 vCPUs (AMD EPYC).", "r²SCAN+rVV10 relaxation in our DFT code, with the learned potential PET-MAD choosing the steps, 6 runs (146 to 148 atoms): 144 to 1,872 s each on 16 vCPUs (AMD EPYC, Intel Xeon).", "r²SCAN+rVV10 single point in our DFT code, with a search for lower electronic states, 8 runs (146 atoms): 235 to 1,049 s each on 16 vCPUs (AMD EPYC, AMD EPYC 9755, Intel Xeon).", "search for the step's paths with the learned potential PET-MAD and D3(BJ) (146 atoms): 2,183 s on 16 vCPUs (Intel Xeon).", "r²SCAN+rVV10 search for saddles and their ends in our DFT code, with the learned potential PET-MAD choosing the steps (146 atoms): 1,467 s on 16 vCPUs (AMD EPYC).", "rev-vdW-DF2 single point in our DFT code, with a search for lower electronic states (146 atoms): 381 s on 16 vCPUs (AMD EPYC 9755).", "RPBE single point in our DFT code, with a search for lower electronic states (146 atoms): 218 s on 16 vCPUs (Intel Xeon).", "HSE06-D3(BJ) single point in our DFT code, with a search for lower electronic states (146 atoms): 41 s on one H100.", "rev-vdW-DF2 single points on 3 structures in our DFT code, with a search for lower electronic states (146 atoms): 1,626 s on 16 vCPUs (Intel Xeon).", "RPBE single points on 3 structures in our DFT code, with a search for lower electronic states (146 atoms): 657 s on 16 vCPUs (Intel Xeon 6975P-C).", "HSE06-D3(BJ) single points on 3 structures in our DFT code, with a search for lower electronic states (146 atoms): 136 s on one H100.", "r²SCAN+rVV10 force constants by finite differences in our DFT code, 4 runs (146 atoms): 1,238 to 3,783 s each on 16 vCPUs (AMD EPYC, Intel Xeon).", "search for the lowest product with the learned potential PET-MAD and D3(BJ) (146 atoms): 620 s on 16 vCPUs (AMD EPYC)."]}